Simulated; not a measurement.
{"formula": "MgZrPtAg", "space_group": "F-43m", "property": "relaxed structure and formation energy", "method": {"name": "r²SCAN", "program": "dft", "known_error": "On alloys and other crystals with few anions or none in our tests, it missed measured formation enthalpies by 0.05 eV per atom and volumes by 1.5% on average. Its competing phases and elements may have used any of our builds. Put on one zero, their energies agreed within 0.13 meV per atom in nine of ten, but about one magnetic run in fifty ended in another state."}, "notes": ["A learned potential took the relaxation's first steps, and DFT finished it. No distortion of lower symmetry was looked for, except any that an order of spins or orbitals brings, so the crystal may be unstable against one.", "The values with spin–orbit coupling rest on a further run, with no atom moved. All the others leave it out.", "The hull is built from a list of measured and predicted phases of these elements, in the same method. Most of those were relaxed by a learned potential and then loosely by DFT, which in a few left the potential's cell as it was.", "In our tests the cohesive energies of 22 transition metals missed by 0.4 eV per atom on average, and a compound carries its elements' errors in proportion.", "The states at the Fermi level are averaged over about 0.1 eV.", "The formation energy is relative to hcp Mg, ω-Zr (lower in r²SCAN than its usual form), fcc Pt and fcc Ag.", "Our list of phases has no other structure of this formula, so none was compared."], "values": {"formation_energy_eV_per_atom": -0.607, "energy_above_hull_meV_per_atom": 102, "cohesive_energy_eV_per_atom": 4.59, "band_gap_eV": 0.0, "states_at_fermi_level_per_eV_per_atom": 0.63, "unenhanced_sommerfeld_coefficient_mJ_per_K2_per_mol_of_atoms": 1.47, "density_g_per_cm3": 9.66, "volume_Å3_per_atom": 17.98, "magnetic_order": "none", "formation_energy_with_spin_orbit_eV_per_atom": -0.599, "band_gap_with_spin_orbit_eV": 0.0, "states_at_fermi_level_with_spin_orbit_per_eV_per_atom": 0.62, "dimensions_of_bonding": 3, "is_polar": false, "nearest_neighbours_Å": {"Mg–Ag": 2.86, "Mg–Pt": 2.86, "Zr–Pt": 2.86}, "neighbours": {"Mg": "4 Pt at 2.86 Å, 4 Ag at 2.86 Å and 6 Zr at 3.30 Å", "Zr": "4 Pt at 2.86 Å, 4 Ag at 2.86 Å and 6 Mg at 3.30 Å", "Pt": "4 Zr at 2.86 Å, 4 Mg at 2.86 Å and 6 Ag at 3.30 Å", "Ag": "4 Mg at 2.86 Å, 4 Zr at 2.86 Å and 6 Pt at 3.30 Å"}, "lowest_mixture_of_other_formulas": [{"formula": "MgAg", "space_group": "Pm-3m", "share_of_atoms": 0.5, "formation_energy_eV_per_atom": -0.211, "structure_is_from": "the Materials Project"}, {"formula": "ZrPt", "space_group": "Cmcm", "share_of_atoms": 0.5, "formation_energy_eV_per_atom": -1.207, "structure_is_from": "the Materials Project"}], "energy_above_that_mixture_meV_per_atom": 102}, "structure": {"cell": {"a": 6.601}, "sites": [["Mg", "4a", 0, 0, 0], ["Zr", "4b", 0.5, 0.5, 0.5], ["Pt", "4c", 0.25, 0.25, 0.25], ["Ag", "4d", 0.75, 0.75, 0.75]], "relaxed_in": "r²SCAN", "before_relaxation": {"source": "a calculated one from the Open Quantum Materials Database", "space_group": "F-43m", "cell": {"a": 6.639}, "sites": [["Mg", "4a", 0, 0, 0], ["Zr", "4b", 0.5, 0.5, 0.5], ["Pt", "4c", 0.25, 0.25, 0.25], ["Ag", "4d", 0.75, 0.75, 0.75]]}}, "notes_on_the_results": {"notes": ["No lower state came from starting with parallel or opposed spins."]}, "run_times": {"relaxation_and_ground_state": ["The learned potential PET-MAD, first guess at the structure, which DFT may not use (4 atoms): 16 s on 4 vCPUs (AMD EPYC).", "r²SCAN single point, 8 runs: from 7 s (4 atoms, 432 k-points, light settings) to 27 s (8 atoms, 256 k-points, spin-polarised, light settings) on 4 vCPUs (Intel Xeon), summing to 1.7 min.", "r²SCAN relaxation, 2 runs (4 atoms, 4 steps): 13 s (8×8×8 k-mesh) and 27 s (14×14×14 k-mesh) on 4 vCPUs (Intel Xeon).", "r²SCAN single point with band energies (4 atoms, 9×9×9 k-mesh, bands at 108 k-points): 16 s on 4 vCPUs (Intel Xeon).", "r²SCAN single point with density of states (4 atoms, 12×12×12 k-mesh): 17 s on 4 vCPUs (Intel Xeon).", "r²SCAN+SOC single point with density of states (4 atoms, 12×12×12 k-mesh): 9 s on 16 vCPUs (AMD EPYC).", "Together these used 15 vCPU-minutes."]}}